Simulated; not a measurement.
{"formula": "AgAu3Al2", "space_group": "C2/m", "property": "electric field gradients and quadrupole couplings", "method": {"name": "r²SCAN", "program": "dft", "known_error": "These runs use's own PAW data, which differ from the ground state's."}, "notes": ["The gradients are for atoms at rest. Vzz is the tensor's principal value of largest size. A coupling is the size of eQVzz/h, for the isotope's tabulated quadrupole moment Q (Stone, IAEA, INDC(NDS)-0833, 2021). A site's number counts its element's sites in the structure's order.", "Spin–orbit coupling is left out, which can move the gradients at and beside Au. In our tests it moved some heavy elements' by next to nothing, and Bi's in Bi₂Se₃ by over half."], "caution": "Some of these results are doubtful; see the notes after them.", "structure": {"cell": {"a": 12.004, "b": 4.955, "c": 7.504, "beta": 113.41}, "sites": [["Ag", "4i", 0.1258, 0, 0.1256], ["Au", "4i", 0.0417, 0, 0.7104], ["Au", "4i", 0.3032, 0, 0.9418], ["Au", "4i", 0.3661, 0, 0.413], ["Al", "4i", 0.1961, 0, 0.5421], ["Al", "4i", 0.4753, 0, 0.7934]], "relaxed_in": "r²SCAN", "starting_structure": "a calculated one from the Alexandria database"}, "values": {"sites": {"Ag": {"Vzz_1e21_V_per_m2": -4.4, "asymmetry": 0.18}, "Au1": {"Vzz_1e21_V_per_m2": -16.8, "asymmetry": 0.29, "Vzz_axis": "along its bonds to Ag and Al", "isotope": "197Au", "quadrupole_coupling_size_MHz": 222, "highest_NQR_line_MHz": 112}, "Au2": {"Vzz_1e21_V_per_m2": -9.09, "asymmetry": 0.93, "Vzz_axis": "along a", "isotope": "197Au", "quadrupole_coupling_size_MHz": 120, "highest_NQR_line_MHz": 68.1}, "Au3": {"Vzz_1e21_V_per_m2": -13.6, "asymmetry": 0.32, "Vzz_axis": "towards a neighbouring Al", "isotope": "197Au", "quadrupole_coupling_size_MHz": 180, "highest_NQR_line_MHz": 91.6}, "Al1": {"Vzz_1e21_V_per_m2": -2.8, "asymmetry": 0.41, "isotope": "27Al", "quadrupole_coupling_size_MHz": 9.93, "highest_NQR_line_MHz": 2.89}, "Al2": {"Vzz_1e21_V_per_m2": 0.97, "asymmetry": 0.91, "isotope": "27Al", "quadrupole_coupling_size_MHz": 3.44, "highest_NQR_line_MHz": 0.923}}}, "ground_state": {"method": "r²SCAN", "program": "dft", "energy_above_hull_meV_per_atom": 72, "magnetic_order": "none"}, "notes_on_the_results": {"notes": ["By Löwdin's projections in the DFT code, Au1's d orbitals hold 9.66 electrons, and dxy + dx²−y² − (dxz + dyz)/2 − dz² is +0.02, with z along the axis of Vzz; Au2's d orbitals hold 9.69 electrons, and dxy + dx²−y² − (dxz + dyz)/2 − dz² is +0.04, with z along the axis of Vzz; Au3's d orbitals hold 9.62 electrons, and dxy + dx²−y² − (dxz + dyz)/2 − dz² is +0.03, with z along the axis of Vzz. These counts move charge from anions to cations, so they compare only between sites with like neighbours, and to about 0.03 electron. A positive imbalance makes Vzz more positive, but uneven p orbitals, which aren't counted, often outweigh it.", "The gradient at Au1, Au2 and Au3 is less sure than the known error says. Those of linear gold(I) were 11 to 38% too small, and those of square-planar gold(III) up to 1.9 mm/s off, most of all where the measured one is near zero.", "At Ag, Al1 and Al2, a coarser mesh of k-points may change the gradient by up to a quarter, or by 0.04 × 10²¹ V/m² where it is small.", "Where the asymmetry is near 1, Vzz's sign and axis say little."]}, "run_times": {"this_property": ["r²SCAN single point with electric field gradients (12 atoms, 972 k-points): 49 s on 16 vCPUs (Intel Xeon).", "r²SCAN single point with electric field gradients on a coarser k-mesh as a check (12 atoms, 480 k-points): 74 s on 4 vCPUs (Intel Xeon).", "r²SCAN single point (12 atoms, 480 k-points): 19 s on 16 vCPUs (AMD EPYC).", "Together these used 23 vCPU-minutes."]}}